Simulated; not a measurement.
{"formula": "Y2AlSn", "space_group": "P2_1/m", "property": "Bader charges", "method": {"name": "r²SCAN, with Bader's analysis of the density", "program": "our DFT code", "known_error": "In our tests on over 100 crystals, our DFT code's and VASP's mean charges of an element differed by 0.01 e in the median, and by about 0.3 e at most, in perchlorates, where our DFT code's match a calculation with all the electrons."}, "notes": ["A Bader charge is not an oxidation state: in a salt it's usually smaller, and in an alloy it also counts how the atoms share the space.", "Our own script averages the atoms' charges, and gives any maximum of the density on a bond between two like atoms of a non-metal or metalloid to those atoms.", "Electrons between the atoms, as in an electride, count as an atom's unless the density has a maximum there.", "The values leave out spin–orbit coupling."], "structure": {"cell": {"a": 6.037, "b": 4.18, "c": 8.774, "beta": 107.6}, "sites": [["Y", "2e", 0.2008, 0.25, 0.428], ["Y", "2e", 0.7149, 0.25, 0.9333], ["Al", "2e", 0.1286, 0.25, 0.7903], ["Sn", "2e", 0.6275, 0.25, 0.2901]], "relaxed_in": "r²SCAN", "starting_structure": "a calculated one from the Alexandria database"}, "values": {"mean_charges_e": {"Y": 1.52, "Al": -0.89, "Sn": -2.15}, "mean_basin_volumes_Å3": {"Y": 18.6, "Al": 28.9, "Sn": 39.5}}, "ground_state": {"method": "r²SCAN", "program": "our DFT code", "energy_above_hull_meV_per_atom": 58, "magnetic_order": "none"}, "run_times": {"this_property": ["Our DFT code, r²SCAN single point with Bader charges (8 atoms, 420 k-points): 6 s on 16 vCPUs (AMD EPYC)."]}}